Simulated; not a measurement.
{"formula": "C11H14AuCl4NOS", "space_group": "P-1", "property": "spin–orbit splittings at the band edges", "method": {"name": "r²SCAN with spin–orbit coupling", "program": "dft", "known_error": "In our tests on 11 semiconductors with no atom heavier than tellurium, r²SCAN's split-off energies were typically 5% under the measured ones (in Carrier and Wei, arXiv:cond-mat/0403409), while its gaps are usually too narrow, and its spin splittings have had only one test against measurement (Sakano et al., arXiv:1205.3005)."}, "notes": ["The bands, and so the gap, were made self-consistent with spin–orbit coupling, with no atom moved.", "The crystal has an inversion, which with time reversal keeps every level twofold, so no band's spins are split.", "Coordinates of k are in the reciprocal axes of the conventional cell."], "caution": "The crystal's structure or ground state is in some doubt; see the notes after the results.", "values": {"r²SCAN_gap_without_the_coupling_eV": 1.88, "r²SCAN_gap_with_the_coupling_eV": 1.92, "valence_top_at": "zone-boundary point k = (0.5, 0, 0)", "conduction_bottom_at": "zone-boundary point k = (−0.5, 0.5, 0.5)", "valence_spin_splitting_meV": 0, "valence_spin_splitting_coefficient_α_eV_Å": 0, "conduction_spin_splitting_meV": 0, "conduction_spin_splitting_coefficient_α_eV_Å": 0}, "structure": {"cell": {"a": 7.183, "b": 10.227, "c": 11.746, "alpha": 98.48, "beta": 106.91, "gamma": 105.69}, "sites": [["N", "2i", 0.0422, 0.1867, 0.3359], ["H", "2i", 0.0412, 0.4511, 0.1534], ["H", "2i", 0.0485, 0.7779, 0.7325], ["H", "2i", 0.0847, 0.6858, 0.3276], ["H", "2i", 0.1325, 0.5199, 0.7709], ["H", "2i", 0.1706, 0.2823, 0.8511], ["H", "2i", 0.2031, 0.0482, 0.8568], ["H", "2i", 0.1581, 0.7042, 0.0865], ["H", "2i", 0.2049, 0.3818, 0.4659], ["H", "2i", 0.2043, 0.4851, 1.0052], ["H", "2i", 0.2171, 0.8896, 0.9876], ["H", "2i", 0.3035, 0.8838, 0.5057], ["H", "2i", 0.4124, 0.5765, 0.9639], ["H", "2i", 0.4297, 0.7511, 0.1371], ["H", "2i", 0.4509, 0.8697, 0.9767], ["Au", "2i", 0.4879, 0.2848, 0.2618], ["C", "2i", 0.0331, 0.0484, 0.3214], ["C", "2i", 0.0733, 0.1934, 0.7745], ["C", "2i", 0.0704, 0.7883, 0.3266], ["C", "2i", 0.0939, 0.0634, 0.7787], ["C", "2i", 0.1198, 0.5806, 0.8513], ["C", "2i", 0.1751, 0.0296, 0.4231], ["C", "2i", 0.1791, 0.2705, 0.44], ["C", "2i", 0.1956, 0.8988, 0.4268], ["C", "2i", 0.2648, 0.5764, 0.9726], ["C", "2i", 0.2943, 0.8141, 0.9713], ["C", "2i", 0.2902, 0.7147, 0.0559], ["O", "2i", 0.1857, 0.7259, 0.8471], ["S", "2i", 0.311, 0.188, 0.5312], ["Cl", "2i", 0.2096, 0.1989, 0.0828], ["Cl", "2i", 0.2308, 0.6249, 0.5595], ["Cl", "2i", 0.4708, 0.5073, 0.269], ["Cl", "2i", 0.4989, 0.9388, 0.7441]], "relaxed_in": "r²SCAN+rVV10", "starting_structure": "a measured one from the Crystallography Open Database"}, "ground_state": {"method": "r²SCAN+rVV10", "program": "dft", "energy_above_hull_meV_per_atom": 180, "magnetic_order": "none"}, "notes_on_the_results": {"notes": ["Without the coupling, neither edge is a threefold level that lies clear of the other bands, so no split-off energy is given.", "The remaining notes are on the crystal's structure and ground state.", "In our tests on crystals of molecules, so narrow a gap in r²SCAN+rVV10 was typically 25 to 40% narrower than HSE06's."]}, "run_times": {"this_property": ["r²SCAN single point, 2 runs (66 atoms): 19 s (16 k-points) and 49 s (60 k-points) on 16 vCPUs (Intel Xeon).", "r²SCAN single point with band energies, 3 runs (66 atoms, 16 k-points): from 13 s (bands at 30 k-points) to 68 s (bands at 68 k-points) on 16 vCPUs, summing to 1.8 min.", "r²SCAN+SOC single point with band energies (66 atoms, 16 k-points, with a search for the band edges over many further k-points): 1.7 min on 16 vCPUs (Intel Xeon).", "Together these used 74 vCPU-minutes."]}}